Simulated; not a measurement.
{"formula": "ScZr2Ni4Ge4", "space_group": "Immm", "property": "Bader charges", "method": {"name": "r²SCAN, with Bader's analysis of the density", "program": "our DFT code", "known_error": "In our tests on over 100 crystals, our DFT code's and VASP's mean charges of an element differed by 0.01 e in the median, and by about 0.3 e at most, in perchlorates, where our DFT code's match a calculation with all the electrons."}, "notes": ["Sites are numbered by element in the order of the structure's list, and are given only where an element's atoms differ by 0.05 e or more.", "A Bader charge is not an oxidation state: in a salt it's usually smaller, and in an alloy it also counts how the atoms share the space.", "Our own script averages the atoms' charges, and gives any maximum of the density on a bond between two like atoms of a non-metal or metalloid to those atoms.", "Electrons between the atoms, as in an electride, count as an atom's unless the density has a maximum there."], "values": {"mean_charges_e": {"Sc": 1.55, "Zr": 1.62, "Ni": -0.42, "Ge": -0.78}, "charges_of_unlike_sites_e": {"Ge1": -1.09, "Ge2": -0.47}, "mean_basin_volumes_Å3": {"Sc": 11.2, "Zr": 13.6, "Ni": 13.3, "Ge": 18.4}}, "structure": {"cell": {"a": 3.918, "b": 6.509, "c": 12.937}, "sites": [["Sc", "2a", 0, 0, 0], ["Zr", "4j", 0.5, 0, 0.372], ["Ni", "8l", 0, 0.3001, 0.3219], ["Ge", "4h", 0, 0.1993, 0.5], ["Ge", "4i", 0, 0, 0.2131]], "relaxed_in": "r²SCAN", "starting_structure": "a calculated one from the Open Quantum Materials Database"}, "ground_state": {"method": "r²SCAN", "program": "our DFT code", "energy_above_hull_meV_per_atom": 0, "magnetic_order": "none"}, "run_times": {"this_property": ["Our DFT code, r²SCAN single point with Bader charges (11 atoms, 512 k-points): 48 s on 4 vCPUs (AMD EPYC)."]}}